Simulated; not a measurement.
{"formula": "Ca3Mg7Rh4", "space_group": "C2/m", "property": "optical response and colour of a metal", "method": {"name": "r²SCAN", "program": "dft", "known_error": "In our tests on 21 metals, its reflectance near 633 nm missed the measured one by 4 percentage points in the median, but by 19 to 28 in copper, TiN and AuAl₂, and in an earlier test by 38 in VN."}, "notes": ["The spectrum is that of independent particles, without local fields or spin–orbit coupling. The free electrons' damping isn't calculated, but taken as 0.1 eV. The transitions between bands are smeared by 0.1 eV, and their lifetimes, which would smooth peaks and dips, are left out.", "A reflectance is a flat surface's at normal incidence, and the colour is that of its mirror reflection in daylight. They and ε are means over polarisations. The film is free-standing and has that mean ε, and the sunlight is AM1.5G. The sphere is far smaller than the wavelength, and a value for a range is a mean over photon energy.", "The lowest plasmon is taken as the first energy at which ε₁ rises through zero with an ε₂ under 2, or under 5 if that zero is sharp. The strongest peak of energy loss can lie far higher. Over 8 eV ε₁ often grazes zero, so the plasmon can be many eV wide, and another zero could have counted. Its energy hasn't been tested against measurement."], "structure": {"cell": {"a": 16.099, "b": 4.293, "c": 10.28, "beta": 124.77}, "sites": [["Ca", "2a", 0, 0, 0], ["Ca", "4i", 0.307, 0, 0.2927], ["Mg", "2c", 0, 0, 0.5], ["Mg", "4i", 0.1689, 0, 0.4215], ["Mg", "4i", 0.3139, 0, 0.9818], ["Mg", "4i", 0.4882, 0, 0.724], ["Rh", "4i", 0.1046, 0, 0.8117], ["Rh", "4i", 0.3276, 0, 0.7296]], "relaxed_in": "r²SCAN", "starting_structure": "a calculated one from the Alexandria database"}, "values": {"unscreened_plasma_energy_of_free_electrons_eV": 3.43, "least_unscreened_plasma_energy_over_polarisations_eV": 3.36, "polarisation_of_plasmon_and_onset": "none, as they are those of the mean ε", "lowest_plasmon_eV": 9.91, "interband_onset_eV": null, "reflectance_percent": {"450 nm": 58, "550 nm": 61, "633 nm": 64, "650 nm": 64}, "permittivity_at_633_nm": {"ε1": -9.2, "ε2": 16}, "interband_ε2": {"0.5 eV": 91, "0.75 eV": 56, "1 eV": 41, "1.25 eV": 29, "1.5 eV": 23, "2 eV": 15, "3 eV": 8.9, "5 eV": 2.4}, "plasmonic_quality_−ε1/ε2_at_633_nm": 0.59, "colour_CIELAB": {"L*": 83, "a*": 1, "b*": 3, "C*": 3}, "sunlight_absorbed_by_an_opaque_piece_percent": 34, "daylight_through_a_10_nm_film_percent": 30, "width_of_hyperbolic_range_eV": 0.0, "absorption_of_a_small_sphere_in_water_um2_per_um3": {"400 to 700 nm": 21, "700 to 1350 nm": 4.8}, "mean_interband_ε2_from_800_to_2500_nm": 44}, "ground_state": {"method": "r²SCAN", "program": "dft", "energy_above_hull_meV_per_atom": 52, "magnetic_order": "none"}, "notes_on_the_results": {"notes": ["The free electrons' plasma energy is 3.43 eV (3.6 at 12° from c, 3.4 at 22° from a and 3.4 along b). With the transitions between bands, the lowest plasmon lies at 9.91 eV, where the mean ε₁ rises through zero and ε₂, with the free electrons' part, is 1.2.", "The mean ε₂ of the transitions between bands is already over 1 at 0.3 eV, the lowest energy that is looked at, so no onset is given. A clear window, in which it stays under 1 just above the plasmon, is looked for only where the plasmon lies under 5 eV.", "At 633 nm, depending on the polarisation, the reflectance runs from 60 to 68%, a contrast of 8 points.", "Between 0.5 and 5 eV, a small sphere of it in water absorbs with its most prominent peak at 4.72 eV, where its cross-section for each volume is 172 μm² per μm³ and ε is −2.7 + 2.6i. The sphere's plasmon needs ε₁ near −3.5 and a small ε₂."]}, "run_times": {"this_property": ["r²SCAN single point with independent-particle optics (14 atoms, 240 k-points, 205 bands, k·p interpolation between the k-points): 78 s on 16 vCPUs (AMD EPYC)."]}}